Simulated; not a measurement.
{"formula": "Zr5Al2Sn", "space_group": "I4/mcm", "property": "Bader charges", "method": {"name": "r²SCAN, with Bader's analysis of the density", "program": "our DFT code", "known_error": "In our tests on over 100 crystals, our DFT code's and VASP's mean charges of an element differed by 0.01 e in the median, and by about 0.3 e at most, in perchlorates, where our DFT code's match a calculation with all the electrons."}, "notes": ["Sites are numbered by element in the order of the structure's list, and are given only where an element's atoms differ by 0.05 e or more.", "A range is over the atoms of one site, which the magnetic order or its distortion makes unlike.", "A Bader charge is not an oxidation state: in a salt it's usually smaller, and in an alloy it also counts how the atoms share the space.", "Our own script averages the atoms' charges, and gives any maximum of the density on a bond between two like atoms of a non-metal or metalloid to those atoms.", "Electrons between the atoms, as in an electride, count as an atom's unless the density has a maximum there.", "The values leave out spin–orbit coupling.", "The remaining notes are on the crystal's structure and ground state.", "r²SCAN can give a metal moments that are too large, or that the real one lacks, and can choose the wrong order."], "caution": "The crystal's structure or ground state is in some doubt; see the notes after the results.", "structure": {"cell": {"a": 7.416, "c": 12.484}, "sites": [["Zr", "4c", 0, 0, 0], ["Zr", "16l", 0.1606, 0.6606, 0.1512], ["Al", "8h", 0.3678, 0.8678, 0], ["Sn", "4a", 0, 0, 0.25]], "relaxed_in": "r²SCAN", "starting_structure": "a calculated one from the Alexandria database"}, "values": {"mean_charges_e": {"Zr": 0.88, "Al": -1.27, "Sn": -1.86}, "charges_of_unlike_sites_e": {"Zr1": 0.93, "Zr2": {"from": 0.82, "to": 0.91}, "Al": {"from": -1.3, "to": -1.24}}, "mean_basin_volumes_Å3": {"Zr": 18.9, "Al": 22.9, "Sn": 31.1}}, "ground_state": {"method": "r²SCAN", "program": "our DFT code", "energy_above_hull_meV_per_atom": 50, "magnetic_order": "ferromagnetic", "kind_of_order_is_decided_in_this_method": false}, "notes_on_the_results": {"notes": ["The remaining notes are on the crystal's structure and ground state.", "The magnetic order is undecided, since the lowest states are too close to rank with confidence.", "In its magnetic order, a distortion strains the crystal by up to 0.3% and shifts atoms by up to 0.09 Å, which is averaged out in the structure that is given."]}, "run_times": {"this_property": ["Our DFT code, r²SCAN single point with Bader charges (16 atoms, 256 k-points, spin-polarised): 2.0 min on 16 vCPUs (AMD EPYC)."]}}